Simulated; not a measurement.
{"film": "Ni2Al3", "face": "Ni₂Al₃(10-11)", "precursor": "Ni(tmeda)Cl2", "co_reactants": ["AlI3", "H2"], "abbreviations": {"tmeda": "tetramethylethylenediamine, C6H16N2"}, "about": "A calculated cycle of thermal atomic layer deposition (ALD), in growth on one face of the film itself, so it says nothing of nucleation on another material. Its values are calculated, and use a measurement only where they say so. The precursor and the process may never have been tried, and volatility wasn't calculated. * marks an adsorbed species, (g) a gas and (s) a solid. Formulas show which atoms are joined, and no multiple bonds.", "caveat": "In rev-vdW-DF2's tests of this slab with Cl, CO and an adatom, a finer k-mesh than the energies' moved an energy of adsorption by up to 0.01 eV (0.9%), a wider cell (where the site was the same) by 0.01 eV (0.9%), and more held layers by 0.04 eV (2.9%), where the percentages are of those energies' mean size.", "series": ["Thermal ALD on Ni₂Al₃(10-11) with AlI3 and then H2, in which the metal's precursor changes", "Thermal ALD on Ni₂Al₃(10-11) from Ni(tmeda)Cl2, in which the co-reactant changes", "Thermal ALD from Ni(tmeda)Cl2 and AlI3 and then H2, in which the film or its face changes"], "conditions": "Ni(tmeda)Cl2 at 10 Pa for 2 s, then AlI3 at 100 Pa for 10 s, then H2 at 100 Pa for 10 s, each followed by 5 s in vacuum. Single AlI3 units are in equilibrium with larger molecules, which are taken to land as such units with no barrier.", "method": {"slab": "The slab was cut from the crystal at rev-vdW-DF2's lattice (a = 4.023, c = 4.895 Å), and is 8.5 Å thick, with its lowest 56% of atoms held and Al outermost. In rev-vdW-DF2 it had the lowest surface energy of 27 endings of 9 low-index faces that aren't polar, each in its smallest cell, at chemical potentials midway between those of the film's equilibria with its two neighbouring solids.", "dft": "Plane-wave PAW DFT in our DFT code. Each adsorbed fragment and each step was calculated alone on a slab about 11 to 14 Å wide. Learned potentials proposed poses and paths, and rev-vdW-DF2 gave the structures and the adsorbates' harmonic vibrations. r²SCAN+rVV10, optB88-vdW and RPBE are single points on those. optB88-vdW is close kin to rev-vdW-DF2, so their agreement shows little. RPBE has no dispersion, and can leave a molecule unbound on those structures, which acts as a false barrier to its landing, so its kinetics means little for bulky precursors.", "network": "The steps were listed by rule: the loss of each ligand, the scissions of small fragments, chosen transfers of H and of ligands, and the ways to volatile products. A step outside that list may be faster. A metal complex or silane that any of our cycles doses is taken only in the pose in which it lands, even where a step makes it on the face. Some have a form that is lower by 0.2 to about 2 eV, so such a step can be far too slow. A larger ligand breaks down only by the one or two routes that a rough search with the learned potential PET-MAD found easiest, and takes H in one order. That choice matters: for one Ru precursor, adding other cycles' carbon fragments cut the growth 7 to 600 times, and the precursor's own deposition thousands of times. The co-reactant by itself runs on all this cycle's steps, which depend on the precursor's ligands, so its own deposit, and whether growth counts as self-limited, can differ greatly between cycles on one face.", "rates": "Harmonic transition-state theory, on the adsorbates' own modes less a saddle's lowest, with those under 50 cm⁻¹ raised to that, and ideal gases with their full entropy. There's no tunnelling, and equivalent paths count once. Diffusion and a molecule's landing in its adsorbed state are assumed to have no barrier. An atom joins or leaves a solid, with no barrier, as a bare adatom. On a flat face a lone one usually lies well above the solid, so the last ligand may leave more easily at a real step or island. A metal atom can also do so with one of the face's O, as at a kink, and in a further run with one halogen. Either can give etching, which may or may not be real. Where DFT's layers of a compound film's own elements, or of Al or Zn, gather into islands, atoms also pass straight between those and the solids, which can speed etching as well as growth, though a step's values are a lone adatom's. Other atoms first have to leave theirs.", "simulation": "Our own mean-field rate equations, with 15 sites a nm² and nothing fitted to measurements, ran from the clean face for up to 100 cycles. Residues can go on building up for thousands, so even a growth that isn't marked as still changing may later fall, or stop. By-products never return, one with a metal, Si or B but no C or H leaves no faster than its vapour pressure in that functional allows (where it isn't also a reactant, and the calculated solids and 100 Pa of O2 can make it up; RPBE's is often many powers of ten above the others', and can give false etching), and the face keeps its structure. In a cycle, residues stay on top and block the face, and a solid that their chemical potentials favour is only noted. The precursor was also run by itself, on the steps that all its cycles on this face share, and once more with its metal's carbides, nitrides, oxides and phosphides free to grow and one atomic layer of the film within reach. Any carbon of its own can also become graphite, with no barrier, in a third such run, and in no other. In those three its own O, and its N except on a nitride, are crowded as its other fragments are. No other solid has a surface of its own, so the model can miss the growth of an oxide that ends a real window. The cycles ended sooner only where they repeated exactly, or were very slow to integrate. Any others are marked as still changing if their deposit varied by over 5% plus 0.005 atoms a nm² in the last 30, unless they swing. A swing's mean can depend on the time steps. The metal and each calculated compound of the film's two elements can grow, with no barrier to nucleation or to mixing, though a bare metal atom reaches a compound only through its pure solid, and one atomic layer of the earlier film can react in each cycle, or in the whole of a reactant's run by itself. Many windows rest on that depth. Bare foreign adatoms that are under 1e-20 a site name no solid, unless the face also holds islands of them, or bare carbon chains.", "crowding": "A fragment's binding weakens as in DFT's layers of it, or of one with the same two or more atoms other than H, and steeply beyond the densest, which a small cell can make too sharp for a large ligand. Any other, and NH3, is raised by the layer's spreading pressure times its van der Waals footprint, and if it's volatile by at most its binding. Any attraction in DFT's layers is left out, unless single atoms gather into islands. A gas with a calculated vapour pressure counts as volatile above 1e-4 Pa, a sharp switch that can itself start or stop the growth. Only this cycle's own layers lend their curves, so another cycle on this face may crowd the same fragment differently. A molecule that may lie on top of the layer takes almost no room, so one that evaporates slowly can pile up past a layer. A metal complex's saddle is raised as its reactants are, and any other by the mean of its two sides. There are no hydrogen bonds between unlike species, so NH3 and H2O are hindered too much. In 5678 of our rev-vdW-DF2 calculations of a fragment or a saddle in a layer of another, made after this rule was chosen, the mean rise was 0.52 eV, and 0.80 eV by this rule, whose mean error was 0.50 eV (77% of the rises' mean size). 40% of those layers were of O, CO, Cl or F, and 75% on pure metals. A full layer can jam, since a step's products need their whole size in it, which can give a false lack of growth. Growth can be very sensitive to those sizes: making one residue 7% smaller cut one cycle's a hundredfold, and giving fragments that differ only in H their own sizes, in place of one, moved some onsets by over 200 K, in several functionals alike. The model also assumes that H crowds only H, that bare metal atoms crowd only each other, that a co-reactant's own O, N, halogen, Si, B, Al or Zn species crowd only each other (but for O beside a halide or oxide precursor), and that all the rest crowd each other. In DFT's layers those groups do crowd each other. The assumption stands in for a real layer's defects and for reactions on top of it, so the groups' amounts can add up to more than a real face holds. One further run has a single group. Where a layer was calculated in two cells, and its lone fragment binds more strongly in the wider one than in the narrower, that gain is left out, as is any smaller repulsion."}, "checks_against_measurements": ["This model missed our pass mark against published processes (70% of each outcome right, and temperatures within 50 K, better than guessing their median and 75% in order). So did an earlier version, whose cases guided its changes. It ran at its own doses, on flat faces, and is fitted to no case, but wasn't built blind to any. Growth counted, self-limited or not, at any temperature that the paper tried, unless one foreign solid stayed favoured. The figures are rev-vdW-DF2's. Its new cases are too few for a pass. Of 6 processes that grew the metal, it grew it in 3, but all of those are just old cases with one more dose. In 6 that grew an oxide or a nitride, it grew no metal, but nothing else either. For 7 precursors, its temperatures of decomposition were a mean 219 K from the published ones (42% of the absolute temperature; +162 K with its sign), or 120 K (23%; +40 K) if their carbon can become graphite, against 85 K for guessing their median. Many of the published ones are only upper bounds, and one is disputed. On the old cases, which are no test of the changes, it grew the metal in 19 of the 24 that did (RPBE in 4, and rev-vdW-DF2 in 2 if every adsorbate crowds every other), and wrongly in 3 of the 11 that didn't. It was off by 78 K (16%; +58 K) in 18 lowest reported temperatures of growth, against 47 K for guessing, and by 267 K (50%; +255 K) in 8 of decomposition, or 126 K (24%; +37 K) with graphite, against 86 K. Temperatures outside 50 to 650 °C count as those ends, and without graphite 9 of the 15 precursors didn't decompose below 650 °C. Most of the processes that grew the metal burn the ligands of Ru, Rh or Ir, and none confirms the model's growth from a chloride, or of a silicide or an aluminide.", "The model also missed our pass mark on published processes for Co, Cu, Ni, Pt, W and four nitrides, with no silicide or aluminide among them. They were listed beforehand, but the model was then changed after runs on closely related cycles, and a few weren't calculated. In rev-vdW-DF2 it grew the metal in 13 of 15 that did (7 if every adsorbate crowds every other, and 4 in RPBE), though two of those were only a Cu precursor's own decomposition. The count stayed at 13 until more of nitrogen's steps were added, which made it 14, but that came after these results had been seen, so the gain is no test. It grew the metal in just 2 of 12 more that had been set aside as poorer tests. It grew a conducting nitride in 2 of 10 that did, and only from 450 °C. Of 28 that gave an oxide, another nitride or nothing, it wrongly grew the conductor in 11 (4 with that crowding), and nothing in 14. With O₂ or O₃ as the only co-reactant, all 12 processes of Co, Cu, Ni and W really gave oxides, but it gave the metal in 7. It was off by a mean 122 K (23% of the absolute temperature; +89 K with its sign) in 11 lowest reported temperatures of growth, most of all on the nitrides, against 79 K for guessing their median. In 11 temperatures of decomposition, many only bounds and none on Cu or Ni, it was off by 264 K (51%; +264 K), or 135 K (26%; +84 K) with graphite, against 66 K. Those figures count as 650 °C the 2 that didn't grow below that, and the 7 that didn't decompose (1 with graphite).", "Against the tabulated enthalpies of 26 whole reactions of 12 precursors (halides, carbonyls and RuO₄), for each molecule of precursor, the mean absolute error was 1.57 eV (47% of the mean size) in rev-vdW-DF2, 1.59 (47%) in r²SCAN+rVV10, 1.94 (57%) in optB88-vdW and 1.76 (52%) in RPBE. Every one was too far uphill in every method, so the methods' spread doesn't show this error. VASP repeated three of them in all but RPBE, and was a further 0.05 to 0.36 eV uphill (2% to 13% of the error). In rev-vdW-DF2, 93 differences between them of over 0.3 eV (5.1 on average) were 15% off, and 95% had the right sign. So rev-vdW-DF2 missed our pass mark (0.5 eV and 15%). For 3 that burn two precursors' ligands, the mean absolute error was 5.53 eV (8.9% of the mean size) in rev-vdW-DF2, 4.46 (7.1%) in r²SCAN+rVV10, 5.67 (9.1%) in optB88-vdW and 4.88 (7.8%) in RPBE. So rev-vdW-DF2 missed our pass mark (the same).", "Against 15 barriers of small molecules on Ru, Rh, Ir and NiAl, derived from measurements (three are those of functionals that match molecular beams, one of them RPBE), the mean absolute error was 0.41 eV (46% of the mean size) in rev-vdW-DF2, 0.50 (55%) in r²SCAN+rVV10, 0.35 (39%) in optB88-vdW and 0.16 (18%) in RPBE. On average rev-vdW-DF2 put the 7 from the gas 0.56 eV (77%) too low, the 5 splittings on the surface 0.29 eV (31%) too low and the 3 recombinations 0.28 eV (22%) too high. In rev-vdW-DF2, 29 differences between them of over 0.2 eV (0.87 on average) were 58% off, and 86% had the right sign. So rev-vdW-DF2 missed our pass mark (0.2 eV and 25%, with differences under 50% off and 85% right in sign). RPBE met it. Trends between faces are barely tested. No measured case had a halogen, a precursor or a large ligand, or was on Mo or a silicide.", "Against 9 binding energies of H, O and small molecules on Ru, Rh and Ir, derived from measurements, the mean absolute error was 0.33 eV (29% of the mean size) in rev-vdW-DF2, 0.49 (43%) in r²SCAN+rVV10, 0.33 (29%) in optB88-vdW and 0.29 (25%) in RPBE. In rev-vdW-DF2, all of them were too strong. RPBE's error is mostly that of NH₃ and two alkanes, which it binds too weakly or not at all. In rev-vdW-DF2, 7 differences between them of over 0.2 eV (0.61 on average) were 25% off, and 100% had the right sign. So rev-vdW-DF2 missed our pass mark (0.2 eV and 25%, with differences under 50% off and 85% right in sign). Trends between faces are barely tested. No measured case had a halogen, a precursor or a large ligand, or was on Mo or a compound."], "this_network": {"fragments": 100, "steps": {"with a saddle": 139, "with no saddle on their lowest proposed path": 2, "with an estimated top": 5, "dropped, since a fragment of theirs falls apart by itself": 3, "left out for want of a value": 1}, "layers": 17, "left_out": ["AlI* + H* → Al* + HI*"]}, "how_steps_are_given": "Each functional's list is the reaction energy and the barrier (electronic, in eV), and log10 of the rate constant per second at 200, 300 and 400 °C. All are for the bare face, and count from reactants that lie apart, so crowding changes them. A rate is the constant times each reactant's coverage, and a landing's is for one site at its dose's pressure. The bonds and the prefactor are rev-vdW-DF2's, and the prefactor goes with the electronic barrier at 300 °C. The lists of fastest steps rank only scissions, chosen transfers and desorption, and not additions or most other reverse steps, which may be faster.", "cycle": {"simulation": "rev-vdW-DF2's at 425 °C", "outcome": "self-limited growth, off the film's composition", "its last cycle's balance for each Ni atom, to two figures, without traces but with side reactions, which an endless supply of gas can make huge": "Ni(tmeda)Cl2(g) + 1.4 AlI3(g) + 0.16 H2(g) → 0.33 Ni3Al(s) + 0.3 AlCl3(g) + 0.76 AlClI2(g) + 0.96 tmeda(g) + 1.1 I2(g) + 0.33 HCl(g) + 0.52 I(g)", "doubt": "For its gases to leave at 425 °C, the model's crowding has to weaken their binding: I2's by at least 2.2 eV and I's by at least 1.3 eV. On a real face they may stay, or react in another way.", "route": "One closed route along that cycle's net flows, for one unit of Ni3Al. Others run beside it, so its net reaction needn't be the balance. On balance this route takes up no H2.", "net": {"reaction": "3 Ni(tmeda)Cl2(g) + 7 AlI3(g) → Ni3Al(s) + 6 AlClI2(g) + 3 tmeda(g) + 9/2 I2(g)", "electronic energy, and free energy at 200, 300 and 400 °C with each gas at 1 bar, in eV": {"rev-vdW-DF2": [2.47, -0.78, -1.37, -1.97], "r²SCAN+rVV10": [5.33, 2.08, 1.49, 0.89], "optB88-vdW": [2.91, -0.34, -0.94, -1.54], "RPBE": [1.93, -1.32, -1.91, -2.51]}, "agreement": "The functionals disagree on the sign at 300 °C, where they differ by up to 3.40 eV, or 238% of its mean size.", "by_other_methods": {"about": "Enthalpy at 298 K, partly from measurement. The gases and the solid's free atoms are in each method, in Gaussians, with rev-vdW-DF2's vibrations. The atoms condense by their elements' measured enthalpies of sublimation (CRC Handbook, 2000), and a compound forms from its elements in rev-vdW-DF2. It has no spin–orbit coupling, whose lowering of a heavy atom would put deposition further downhill. No rate or simulation uses it. Against the tabulated enthalpies of 12 reductions of gaseous halides and oxides by H₂, the mean absolute error was 0.46 eV (20% of the mean size) in ωB97M-V, 0.55 (23%) in ωB97M(2) and 0.35 (15%) in CCSD(T). So ωB97M-V missed our pass mark (0.5 eV and 15%). On the 26 reactions by which the slabs' methods were checked, the mean absolute error was 0.72 eV (21% of the mean size) in ωB97M-V, 0.85 (25%) in ωB97M(2) and 0.32 (9.4%) in CCSD(T). On the 3 that burn ligands, the mean absolute error was 1.68 eV (2.7% of the mean size) in ωB97M-V, 1.68 (2.7%) in ωB97M(2) and 0.32 (2.1%) in CCSD(T) (on the 1 that gave a value). No scored case had Rh or Ir. The double hybrid ωB97M(2) can break down on Ni and Co complexes: it gives 4.0 eV for Ni(CO)4 → Ni + 4 CO, over twice CCSD(T)'s 1.9. No scored case had Co.", "enthalpy_at_25_°C_eV": {"CCSD(T)": 5.94, "ωB97M-V": 4.68, "ωB97M(2)": 5.93}}}, "doses": [{"dose": "Ni(tmeda)Cl2", "sum": "3 Ni(tmeda)Cl2(g) → 3 NiCl2* + 3 tmeda(g)", "steps": [{"step": "Ni(tmeda)Cl2(g) → Ni(tmeda)Cl2*", "times": "3", "rev-vdW-DF2": [-4.91, 0.0, 3.7, 3.7, 3.6], "r²SCAN+rVV10": [-4.47, 0.0, 3.7, 3.7, 3.6], "optB88-vdW": [-5.03, 0.0, 3.7, 3.7, 3.6], "RPBE": [-3.09, 0.0, 3.7, 3.7, 3.6]}, {"step": "Ni(tmeda)Cl2* → NiCl2* + tmeda*", "times": "3", "note": "Its lowest proposed path only rose, with no saddle, so the barrier is a lower bound for that path.", "rev-vdW-DF2": [-0.17, 0.37, 9.1, 9.8, 10.2], "r²SCAN+rVV10": [-0.17, 0.41, 8.7, 9.4, 10.0], "optB88-vdW": [-0.13, 0.36, 9.2, 9.8, 10.3], "RPBE": [-0.37, 0.24, 10.5, 10.9, 11.2], "log10_prefactor": 13.0}, {"step": "tmeda* → tmeda(g)", "times": "3", "rev-vdW-DF2": [1.65, 1.65, 2.7, 5.6, 7.5], "r²SCAN+rVV10": [1.76, 1.76, 1.6, 4.6, 6.7], "optB88-vdW": [1.72, 1.72, 2.0, 5.0, 7.1], "RPBE": [0.18, 0.18, 13.0, 13.1, 13.1], "log10_prefactor": 20.1}]}, {"dose": "AlI3", "sum": "7 AlI3(g) + 3 NiCl2* → Ni3Al(s) + 6 AlClI2(g) + 9/2 I2(g)", "steps": [{"step": "AlI3(g) → AlI3*", "times": "7", "rev-vdW-DF2": [-2.92, 0.0, 4.6, 4.6, 4.5], "r²SCAN+rVV10": [-3.02, 0.0, 4.4, 4.6, 4.5], "optB88-vdW": [-3.01, 0.0, 4.6, 4.6, 4.5], "RPBE": [-1.97, 0.0, 4.6, 4.6, 4.5]}, {"step": "AlI3* → AlI2* + I*, with no saddle by assumption", "note": "Many starts of AlI3* fell apart as they relaxed on the learned potential PET-MAD, so the simulation lets it split and rejoin with no saddle, beside any path that has one. DFT didn't test that.", "reaction_energy_eV": {"rev-vdW-DF2": -0.09, "r²SCAN+rVV10": -0.03, "optB88-vdW": -0.08, "RPBE": -0.24}}, {"step": "NiCl2* → NiCl* + Cl*", "times": "3", "rev-vdW-DF2": [-0.26, 0.12, 11.2, 11.5, 11.6], "r²SCAN+rVV10": [-0.16, 0.2, 10.4, 10.8, 11.0], "optB88-vdW": [-0.26, 0.1, 11.4, 11.6, 11.7], "RPBE": [-0.29, 0.12, 11.3, 11.5, 11.6], "bonds_at_the_saddle": "Ni–Cl 2.96 Å", "log10_prefactor": 12.5}, {"step": "AlI2* → AlI* + I*", "rev-vdW-DF2": [-0.56, 0.12, 10.9, 11.1, 11.3], "r²SCAN+rVV10": [-0.69, 0.01, 12.0, 12.0, 12.1], "optB88-vdW": [-0.52, 0.16, 10.5, 10.8, 11.0], "RPBE": [-0.72, 0.14, 10.7, 10.9, 11.1], "bonds_at_the_saddle": "Al–I 3.04 Å", "log10_prefactor": 12.2}, {"step": "NiCl* → Ni* + Cl*", "times": "3", "rev-vdW-DF2": [0.13, 0.33, 9.1, 9.7, 10.1], "r²SCAN+rVV10": [0.29, 0.45, 7.8, 8.6, 9.2], "optB88-vdW": [0.11, 0.31, 9.3, 9.8, 10.3], "RPBE": [0.12, 0.35, 8.9, 9.5, 10.0], "bonds_at_the_saddle": "Ni–Cl 3.02 Å", "log10_prefactor": 12.6}, {"step": "AlI3* + Cl* → AlClI3*", "times": "6", "note": "Its top isn't a converged saddle, but is held where a learned potential's was.", "rev-vdW-DF2": [0.53, 0.53, 7.6, 8.7, 9.4], "r²SCAN+rVV10": [0.64, 0.64, 6.5, 7.7, 8.6], "optB88-vdW": [0.54, 0.54, 7.5, 8.6, 9.4], "RPBE": [0.84, 0.84, 4.3, 6.0, 7.1], "log10_prefactor": 13.3}, {"step": "AlClI3* → AlClI2* + I*", "times": "6", "note": "Its lowest proposed path had no saddle. Any further barrier is the height of a pose on that path over the lowest one.", "rev-vdW-DF2": [-0.7, 0.0, 13.0, 13.1, 13.1], "r²SCAN+rVV10": [-0.82, 0.0, 13.0, 13.1, 13.1], "optB88-vdW": [-0.7, 0.0, 13.0, 13.1, 13.1], "RPBE": [-1.02, 0.0, 13.0, 13.1, 13.1], "log10_prefactor": 13.1}, {"step": "AlClI2* → AlClI2(g)", "times": "6", "rev-vdW-DF2": [2.85, 2.85, -12.4, -7.3, -3.8], "r²SCAN+rVV10": [2.94, 2.94, -13.4, -8.1, -4.5], "optB88-vdW": [2.94, 2.94, -13.3, -8.0, -4.4], "RPBE": [1.96, 1.96, -2.9, 0.5, 2.9], "log10_prefactor": 17.8}, {"step": "AlI* → Al* + I*", "rev-vdW-DF2": [-0.48, 0.16, 10.8, 11.1, 11.3], "r²SCAN+rVV10": [-0.49, 0.23, 10.1, 10.5, 10.8], "optB88-vdW": [-0.46, 0.17, 10.6, 10.9, 11.2], "RPBE": [-0.24, 0.47, 7.4, 8.3, 8.9], "bonds_at_the_saddle": "Al–I 3.04 Å", "log10_prefactor": 12.5}, {"step": "2 I* → I2(g)", "times": "9/2", "note": "No minimum was found for I2*, whose pieces stand for it.", "rev-vdW-DF2": [4.47, 4.47, -31.7, -23.5, -17.8], "r²SCAN+rVV10": [4.81, 4.81, -35.3, -26.5, -20.3], "optB88-vdW": [4.53, 4.53, -32.3, -24.0, -18.2], "RPBE": [3.89, 3.89, -25.5, -18.4, -13.5], "log10_prefactor": 15.8}, {"step": "Ni* → Ni(s)", "times": "3", "reaction_energy_eV": {"rev-vdW-DF2": 0.06, "r²SCAN+rVV10": -0.2, "optB88-vdW": 0.13, "RPBE": 0.2}}, {"step": "3 Ni(s) + Al* → Ni3Al(s)", "reaction_energy_eV": {"rev-vdW-DF2": -1.67, "r²SCAN+rVV10": -1.68, "optB88-vdW": -1.59, "RPBE": -1.57}}]}]}, "competing_reactions": {"fastest_steps_of_each_reactant_and_ligand": {"Ni(tmeda)Cl2*": [{"step": "Ni(tmeda)Cl2* → Ni(tmeda)Cl* + Cl*", "rev-vdW-DF2": [-0.62, 0.01, 12.2, 12.2, 12.3], "r²SCAN+rVV10": [-0.63, 0.04, 11.9, 12.0, 12.1], "optB88-vdW": [-0.6, 0.01, 12.2, 12.3, 12.3], "RPBE": [-0.83, 0.0, 12.4, 12.4, 12.4], "bonds_at_the_saddle": "Ni–Cl 2.79 Å", "log10_prefactor": 12.3}, {"step": "Ni(tmeda)Cl2* + AlI3* → Ni(tmeda)Cl* + AlClI3*", "note": "In DFT further bonds parted beyond its top.", "rev-vdW-DF2": [-0.08, 0.3, 9.8, 10.3, 10.7], "r²SCAN+rVV10": [0.01, 0.39, 8.8, 9.5, 10.0], "optB88-vdW": [-0.06, 0.28, 9.9, 10.4, 10.8], "RPBE": [0.01, 0.53, 7.3, 8.3, 9.0], "bonds_at_the_saddle": "Ni–Cl 3.10 Å, Cl–Al 2.83 Å", "log10_prefactor": 12.9}, {"step": "Ni(tmeda)Cl2* → NiCl2* + tmeda*", "values": "as above"}, {"step": "Ni(tmeda)Cl2* → Ni(tmeda)Cl2(g)", "rev-vdW-DF2": [4.91, 4.91, -34.3, -25.3, -19.0], "r²SCAN+rVV10": [4.47, 4.47, -29.5, -21.4, -15.6], "optB88-vdW": [5.03, 5.03, -35.5, -26.3, -19.9], "RPBE": [3.09, 3.09, -14.9, -9.3, -5.4], "log10_prefactor": 17.9}], "AlI3*": [{"step": "AlI3* → AlI2* + I*, with no saddle by assumption", "values": "as above"}, {"step": "AlI3* → AlI2* + I*", "rev-vdW-DF2": [-0.09, 0.25, 10.2, 10.7, 11.0], "r²SCAN+rVV10": [-0.03, 0.33, 9.4, 10.0, 10.4], "optB88-vdW": [-0.08, 0.26, 10.1, 10.6, 10.9], "RPBE": [-0.24, 0.26, 10.1, 10.6, 10.9], "bonds_at_the_saddle": "Al–I 3.53 Å", "log10_prefactor": 12.9}, {"step": "Ni(tmeda)Cl2* + AlI3* → Ni(tmeda)Cl* + AlClI3*", "values": "as above"}, {"step": "AlI3* → AlI3(g)", "rev-vdW-DF2": [2.92, 2.92, -13.2, -8.0, -4.3], "r²SCAN+rVV10": [3.02, 3.02, -14.2, -8.8, -5.0], "optB88-vdW": [3.01, 3.01, -14.1, -8.7, -5.0], "RPBE": [1.97, 1.97, -3.0, 0.5, 2.9], "log10_prefactor": 17.8}], "H2*": [{"step": "H2* → H2(g)", "rev-vdW-DF2": [0.05, 0.05, 11.5, 11.4, 11.3], "r²SCAN+rVV10": [0.05, 0.05, 11.5, 11.4, 11.3], "optB88-vdW": [0.06, 0.06, 11.3, 11.3, 11.2], "RPBE": [-0.01, 0.0, 12.1, 11.9, 11.8], "log10_prefactor": 11.8}, {"step": "H2* → 2 H*", "rev-vdW-DF2": [-0.8, 0.24, 8.2, 8.4, 8.6], "r²SCAN+rVV10": [-0.92, 0.27, 7.9, 8.2, 8.4], "optB88-vdW": [-0.87, 0.26, 8.0, 8.3, 8.5], "RPBE": [-0.73, 0.32, 7.3, 7.7, 8.0], "bonds_at_the_saddle": "H–H 0.92 Å", "log10_prefactor": 10.6}, {"step": "H2* + Cl* → HCl* + H*", "rev-vdW-DF2": [1.42, 1.42, -4.8, -2.3, -0.6], "r²SCAN+rVV10": [1.46, 1.46, -5.1, -2.6, -0.8], "optB88-vdW": [1.46, 1.46, -5.2, -2.7, -1.0], "RPBE": [1.41, 1.42, -5.1, -2.6, -0.9], "bonds_at_the_saddle": "H–H 1.30 Å, H–Cl 1.41 Å", "log10_prefactor": 10.2}], "tmeda*": [{"step": "tmeda* → CH3N(CH3)CH2CH2* + N(CH3)2*", "rev-vdW-DF2": [-1.93, 1.12, 3.8, 5.6, 6.9], "r²SCAN+rVV10": [-2.07, 1.07, 4.3, 6.0, 7.3], "optB88-vdW": [-2.02, 1.04, 4.6, 6.3, 7.5], "RPBE": [-2.12, 1.1, 4.0, 5.7, 7.0], "bonds_at_the_saddle": "C–N 2.28 Å", "log10_prefactor": 15.4}, {"step": "tmeda* → tmeda(g)", "values": "as above"}, {"step": "tmeda* → CH3N(CH2)CH2CH2N(CH3)CH3* + H*", "rev-vdW-DF2": [-0.51, 1.29, 1.3, 3.3, 4.8], "r²SCAN+rVV10": [-0.56, 1.37, 0.4, 2.6, 4.1], "optB88-vdW": [-0.59, 1.31, 0.9, 3.0, 4.5], "RPBE": [-0.44, 1.4, 0.1, 2.3, 3.9], "bonds_at_the_saddle": "C–H 1.52 Å", "log10_prefactor": 14.6}]}, "the_precursor_alone": {"about": "One dose and purge of the precursor on the clean face at 400 °C, in rev-vdW-DF2's simulation.", "gases_given_off_less_taken_up_per_nm2": {"Ni(tmeda)Cl2(g)": -15, "tmeda(g)": 15, "AlCl3(g)": 5.8, "H2(g)": 0.097, "CH3NCH2(g)": 0.094, "C2H4(g)": 0.036, "CH3N(CH3)CHCH2(g)": 0.018}, "left_on_each_nm2": {"Ni*": 12, "NiCl2*": 3.5, "AlCl3*": 1.7, "Cl*": 0.065}, "one_of_its_routes": "Ni(tmeda)Cl2(g) → NiCl2* + tmeda(g)", "steps": [{"step": "Ni(tmeda)Cl2(g) → Ni(tmeda)Cl2*", "values": "as above"}, {"step": "Ni(tmeda)Cl2* → NiCl2* + tmeda*", "values": "as above"}, {"step": "tmeda* → tmeda(g)", "values": "as above"}]}, "by_thermodynamics": {"about": "Each reactant's most favourable overall reaction by itself or with the film, whatever its rate, among the calculated solids and this network's gases, by rev-vdW-DF2's free energy at 300 °C.", "Ni(tmeda)Cl2": {"reaction": "11/3 Ni2Al3(s) + Ni(tmeda)Cl2(g) → 2/3 AlCl3(s) + 25/3 NiAl(s) + 2 AlN(s) + 2 C(s) + 4 CH4(g)", "electronic energy, and free energy at 200, 300 and 400 °C with each gas at 1 bar, in eV": {"rev-vdW-DF2": [-10.01, -12.4, -12.81, -13.21], "r²SCAN+rVV10": [-10.1, -12.49, -12.9, -13.3], "optB88-vdW": [-10.26, -12.66, -13.06, -13.47], "RPBE": [-9.16, -11.55, -11.96, -12.36]}, "agreement": "The functionals agree on the sign at 300 °C, where they differ by up to 1.10 eV, or 9% of its mean size."}, "AlI3": "none", "H2": "none"}, "decomposition_in_the_gas": {"method": "Single points in Gaussian bases in our DFT code, on PBE0-D3(BJ) structures, for the single steps that a search with the learned potential OrbMol-v2 found likeliest. Saddles have transition-state theory's rates, and bonds that break without one a ceiling, from rejoining at every collision. The rates are for 10 Pa of the vapour in 100 Pa of N2, and are forward ones alone, so less is lost where the products rejoin. Surfaces, chains and routes of several steps aren't counted, and can be far faster. Against 5 measured rates of silanes' and aluminium alkyls' eliminations at high pressure, the rates were off by a mean factor of 18.1 in ωB97M-V, 19.8 in PBE0-D3(BJ) and 86.0 in r²SCAN-D4. As free-energy barriers, in ωB97M-V, 8 differences between them of over 0.2 eV (0.68 on average) were 29% off, and 100% had the right sign. So ωB97M-V missed our pass mark (tenfold, with differences under 50% off and 85% right in sign). No transition metal's rate was checked, nor the slowing at low pressure. These rates aren't in the simulation.", "Ni(tmeda)Cl2": {"fastest_at_400_°C": "Ni(tmeda)Cl2 → NiCl2 + tmeda", "doubts": ["Some of these results are doubtful; see the notes after them."], "log10 of a ceiling on the calculated channels' forward rate per second at 200, 300 and 400 °C": {"ωB97M-V": [-6.5, -2.2, 0.9], "PBE0-D3(BJ)": [-5.7, -1.5, 1.4], "r²SCAN-D4": [-5.7, -1.4, 1.5], "ωB97M(2)": [-7.6, -3.0, 0.1], "CCSD(T)": [-9.4, -4.5, -1.1]}, "notes_on_the_results": {"doubts": ["ωB97M-V's energy of Ni(tmeda)Cl2 → NiCl2 + tmeda is 26 kJ/mol below CCSD(T)'s 269 (both electronic), so the main value is unsure."]}}, "AlI3": {"fastest_at_400_°C": "AlI3 → AlI2 + I", "log10 of a ceiling on the calculated channels' forward rate per second at 200, 300 and 400 °C": {"ωB97M-V": [-21.0, -15.3, -11.3], "PBE0-D3(BJ)": [-20.9, -15.2, -11.2], "r²SCAN-D4": [-20.4, -14.8, -10.9], "ωB97M(2)": [-22.0, -16.1, -12.0], "CCSD(T)": [-21.9, -16.1, -12.0]}, "notes_on_the_results": {"doubts": ["The splitting of Al2I6 isn't counted as decomposition. In ωB97M-V, 14.1% of the formula units in 10 Pa are single AlI3 at 100 °C, and 100% at 400 °C. The total lacks their reactions with each other, and the oligomers' own channels."]}}, "H2": {"fastest_at_400_°C": "H2 → 2 H", "log10 of a ceiling on the calculated channels' forward rate per second at 200, 300 and 400 °C": {"ωB97M-V": [-39.8, -31.6, -25.8], "PBE0-D3(BJ)": [-38.0, -30.1, -24.5], "r²SCAN-D4": [-39.4, -31.3, -25.6], "ωB97M(2)": [-39.8, -31.6, -25.8], "CCSD(T)": [-40.2, -31.9, -26.1]}}}}, "simulated_growth": {"about": "Simulated every 25 °C. Growth is the metal's atoms a nm² in the last cycle, and counts from 0.15. It's unlimited, as in chemical vapour deposition, if it's over 30 or if a dose of the precursor by itself still deposits over a quarter as much after 200 to 1,900 s of it, on the shared steps, which lack any traps or routes that this cycle's add. That deposit may then still be changing, by tenfold or more. What one reactant deposits otherwise is named at about that share, and etching is a net loss of the metal. Such rates assume an endless supply of gas. Self-limited growth needn't be saturated, since the cycle may clear the residues that stop a reactant by itself. A window is where growth is self-limited, the metal's share of the deposit is within 9 at.% of the film's, the precursor doesn't go on depositing with its residues, and no foreign solid is named. One is named only if it's favoured at the end of every dose (in unlimited growth, of the precursor's), among the elements and the incomplete set of compounds, nearly all binary, that were calculated. The face also has to hold over one atom a nm² of each of its foreign elements, even if only in whole ligands, so a solid may be favoured within a window too. Of several, the one that gains most for each of its atoms is named, though another may be more stable. All four functionals put every checked deposition from a halide, a carbonyl or RuO4 too far uphill, by about half of its enthalpy's mean size, so a lack of growth, or etching, may be false even where they agree.", "doubt": "As the precursor lands, a ligand already lets go of much of its hold on the metal, so its binding includes that, and its first barriers aren't those of the whole molecule. Whether a search finds such a form is partly chance, and can make similar precursors' binding differ by over 2 eV. The precursor's carbon has no sink in the model's main runs, so any that stays shuts the face, and limits the growth by assumption. A lack of deposition by the precursor alone, or a window's upper end, is therefore no sign that it's stable. In the other limit, if its carbon can also become graphite with no barrier, which may be too easy, the precursor alone still stops up to 650 °C in rev-vdW-DF2. Other residues, or fragments that don't reach bare C, can still shut the face, so that is no sign of stability either. Each functional takes free Ni(tmeda)Cl2 at its own lowest spin, with 0 unpaired electrons in rev-vdW-DF2, but 2 in r²SCAN+rVV10 and 2 in RPBE. On the face they all began from rev-vdW-DF2's spin, so one that favours another may bind it too weakly, by up to several tenths of an eV.", "rev-vdW-DF2": {"°C": [100, 150, 200, 250, 300, 350, 400], "Ni in a cycle": [0, 0, 0, 0, 0, 0.031, 0.1], "Al in a cycle": [0, 0, -0.0082, -0.0064, -0.0058, 0, 0.024], "Ni from the precursor alone, with no sink for its carbon": [0, 0, -0.012, 0, 0, 0.0052, 0], "Ni from the precursor alone, if its residues can form solids, and its carbon graphite, with no barrier": [0, 0, -0.012, 0, 0, 0.0056, 0], "still_changing_in_the_last_cycle": "200 and 275 to 300 °C", "where_the_film_loses_almost_only_Al,_which_can't_last": "250 °C", "C left in broken ligands by its first dose": [0.019, 0.092, 0.018, 0.035, 0.031, 0.019, 0.02], "at_400_°C_where_the_cycles_give_no_growth": {"left_on_each_nm2": {"Ni*": 12, "NiCl2*": 3.5, "NiI2*": 3.2, "NiCl*": 0.067}, "most_limiting_step": "NiCl2* + H* → NiCl* + HCl*, in the dose and purge of H2. Its barrier on the bare face is 2.09 eV. Made ten times faster both ways, it raises the growth a few cycles later from 0.1 to 0.18, the most of 17 tried that pile up no residue. Over the last 20 of 200 more cycles the mean growth is 0.17 with that haste, and 0.1 without."}}, "r²SCAN+rVV10": {"outcomes": {"50 °C": "no growth of Ni2Al3, with solid AlCl3 favoured", "75 to 450 °C": "no growth of Ni2Al3", "475 to 550 °C": "self-limited growth, off the film's composition", "575 to 650 °C": "self-limited growth, off the film's composition; a dose converts or removes nearly all of the main solid within reach, so the amounts may depend on that assumed depth"}, "°C": [100, 150, 200, 250, 300, 350, 400], "Ni in a cycle": [0, 0, 0, 0, 0, 0.0062, 0.023], "Al in a cycle": [0, 0, 0, 0, 0, -0.0052, 0.0075], "Ni from the precursor alone, with no sink for its carbon": [0, 0.019, 0.018, -0.016, -0.013, 0.025, 0], "Ni from the precursor alone, if its residues can form solids, and its carbon graphite, with no barrier": [0, 0.019, 0.018, -0.016, -0.013, 0.025, 0], "still_changing_in_the_last_cycle": "350 °C", "C left in broken ligands by its first dose": [0, 0.0073, 0.1, 0.39, 0.5, 0.5, 0.48], "at_400_°C_where_the_cycles_give_no_growth": {"left_on_each_nm2": {"NiCl2*": 3.5, "NiI2*": 3.2, "Ni*": 3.2, "Cl*": 0.08}, "most_limiting_step": "I* → I(g), in the dose and purge of AlI3. Its barrier on the bare face is 3.45 eV. Made ten times faster both ways, it raises the growth a few cycles later from 0.023 to 0.11, the most of 19 tried that pile up no residue. Over the last 20 of 200 more cycles the mean growth is 0.079 with that haste, and 0.024 without."}}, "optB88-vdW": {"outcomes": {"50 °C": "no growth of Ni2Al3, with solid AlCl3 favoured", "75 to 425 °C": "no growth of Ni2Al3", "450 to 500 °C": "self-limited growth, off the film's composition", "525 °C": "self-limited growth, off the film's composition; a dose converts or removes nearly all of the main solid within reach, so the amounts may depend on that assumed depth", "550 °C": "self-limited growth, off the film's composition, with solid C favoured; a dose converts or removes nearly all of the main solid within reach, so the amounts may depend on that assumed depth", "575 to 625 °C": "self-limited growth, off the film's composition; a dose converts or removes nearly all of the main solid within reach, so the amounts may depend on that assumed depth", "650 °C": "self-limited growth, off the film's composition, with solid C favoured; a dose converts or removes nearly all of the main solid within reach, so the amounts may depend on that assumed depth"}, "°C": [100, 150, 200, 250, 300, 350, 400], "Ni in a cycle": [0, 0, 0, 0, -0.012, 0.018, 0.079], "Al in a cycle": [0, 0, 0, -0.009, 0, 0, 0.0095], "Ni from the precursor alone, with no sink for its carbon": [0, 0, -0.0083, 0, 0, 0.0053, 0], "Ni from the precursor alone, if its residues can form solids, and its carbon graphite, with no barrier": [0, 0, -0.0083, 0, 0, 0.0054, 0], "still_changing_in_the_last_cycle": "250 to 300 °C", "C left in broken ligands by its first dose": [0, 0.082, 0.051, 0.0098, 0.0093, 0.015, 0.16], "at_400_°C_where_the_cycles_give_no_growth": {"left_on_each_nm2": {"Ni*": 12, "NiCl2*": 3.6, "NiI2*": 3.2, "Cl*": 0.056}, "most_limiting_step": "None was found within a few cycles, but making 2 I* → I2(g) ten times faster both ways helps later. Over the last 20 of 200 more cycles the mean growth is 0.17 with that haste, and 0.078 without. No other step was followed so long."}}, "RPBE": {"outcomes": {"50 to 375 °C": "no growth of Ni2Al3", "400 to 475 °C": "self-limited growth, off the film's composition", "500 to 600 °C": "self-limited growth, off the film's composition; a dose converts or removes nearly all of the main solid within reach, so the amounts may depend on that assumed depth", "625 to 650 °C": "etching; a dose converts or removes nearly all of the main solid within reach, so the amounts may depend on that assumed depth"}, "°C": [100, 150, 200, 250, 300, 350, 400], "Ni in a cycle": [0, 0, 0, 0, 0.0094, 0.027, 0.15], "Al in a cycle": [0, 0, 0, -0.0051, -0.0055, 0, 0.055], "Ni from the precursor alone, with no sink for its carbon": [0, -0.013, 0, 0.008, 0, 0, 0], "Ni from the precursor alone, if its residues can form solids, and its carbon graphite, with no barrier": [0, -0.013, 0, 0.008, 0, 0, 0], "still_changing_in_the_last_cycle": "275 to 300 °C", "C left in broken ligands by its first dose": [0, 0, 0, 0, 0, 0, 0], "at_375_°C_where_the_cycles_give_no_growth": {"left_on_each_nm2": {"Ni*": 12, "NiCl2*": 3.4, "NiI2*": 2.9, "NiI*": 0.34}, "most_limiting_step": "NiCl2* + H* → NiCl* + HCl*, in the dose and purge of H2. Its barrier on the bare face is 1.93 eV. Made ten times faster both ways, it raises the growth a few cycles later from 0.058 to 0.15, the most of 17 tried that pile up no residue. Over the last 20 of 200 more cycles the mean growth is 0.13 with that haste, and 0.058 without."}}, "rev-vdW-DF2, if every adsorbate crowds every other": {"50 to 375 °C": "no growth of Ni2Al3", "400 to 450 °C": "self-limited growth, off the film's composition", "475 to 650 °C": "self-limited growth, off the film's composition; a dose converts or removes nearly all of the main solid within reach, so the amounts may depend on that assumed depth"}, "rev-vdW-DF2, if a metal atom can join or leave the film with one halogen, as at a kink": {"50 °C": "no growth of Ni2Al3, with solid AlCl3 favoured", "75 to 400 °C": "no growth of Ni2Al3", "425 to 475 °C": "self-limited growth, off the film's composition", "500 °C": "self-limited growth, off the film's composition, with solid C favoured", "525 to 650 °C": "self-limited growth, off the film's composition, with solid C favoured; a dose converts or removes nearly all of the main solid within reach, so the amounts may depend on that assumed depth"}}, "one_simulated_cycle": {"about": "Cycle 61 of rev-vdW-DF2's simulation at 425 °C, on each nm². Only the largest amounts are given.", "doses": [{"dose": "Ni(tmeda)Cl2", "gases_given_off_less_taken_up": {"Ni(tmeda)Cl2(g)": -0.28, "tmeda(g)": 0.27, "AlCl3(g)": 0.08, "H2(g)": 0.04, "CH3N(CH3)CH2CH2NCH2(g)": 0.0089}, "left_after_its_purge": {"Ni*": 12, "NiCl2*": 3.5, "NiI2*": 3.1, "Cl*": 0.13, "C*": 0.094}, "change_in_solids": {"Ni(s)": 0.31, "Ni5Al3(s)": -0.032}}, {"dose": "AlI3", "gases_given_off_less_taken_up": {"AlI3(g)": -0.4, "I2(g)": 0.3, "AlClI2(g)": 0.21, "I(g)": 0.12}, "left_after_its_purge": {"Ni*": 12, "NiCl2*": 3.4, "NiI2*": 3.2, "NiCl*": 0.16, "Cl*": 0.097, "C*": 0.094}, "change_in_solids": {"Ni(s)": -0.31, "Ni3Al(s)": 0.07, "Ni5Al3(s)": 0.035}}, {"dose": "H2", "gases_given_off_less_taken_up": {"HCl(g)": 0.094, "H2(g)": -0.084, "I(g)": 0.019, "CH3(g)": 0.0093, "I2(g)": 0.0063}, "left_after_its_purge": {"Ni*": 12, "NiCl2*": 3.3, "NiI2*": 3.1, "NiCl*": 0.26, "Cl*": 0.086}, "change_in_solids": {}}]}, "simulated_window_up_to_400_°C": {"rev-vdW-DF2": "none", "r²SCAN+rVV10": "none", "optB88-vdW": "none", "RPBE": "none", "agreement": "No functional has one.", "rev-vdW-DF2, if every adsorbate crowds every other": "none", "rev-vdW-DF2, if the steps whose tops weren't found have no barrier": "none", "rev-vdW-DF2, if a metal atom can join or leave the film with one halogen, as at a kink": "none", "self-limited growth, without the window's other conditions": {"rev-vdW-DF2": "none", "r²SCAN+rVV10": "none", "optB88-vdW": "none", "RPBE": "400 °C"}}}